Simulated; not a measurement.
{"formula": "SrLa2Mg", "space_group": "P4mm", "property": "magnetic ground state among collinear orders", "method": {"name": "r²SCAN", "program": "dft", "known_error": "On metals with no moment on V to Ni or in an f shell in our tests, it told rightly whether a magnet has a net moment or is an antiferromagnet in 4 of 7, gave moments to 7 of 18 that have no magnetic order, and made weak magnets' moments several times too large. Its competing phases and elements may have used any of our builds. Put on one zero, their energies agreed within 0.13 meV per atom in nine of ten, but about one magnetic run in fifty ended in another state."}, "notes": ["The moments are spins alone, and a site's is that within a sphere whose radius is about 0.4 of its atom's shortest bond.", "A label such as La1 counts that element's sites, in the structure's order.", "r²SCAN can give a metal moments that are too large, or that the real one lacks, and can choose the wrong order."], "caution": "Some of these results are doubtful; see the notes after them.", "structure": {"cell": {"a": 3.925, "c": 9.953}, "sites": [["Sr", "1a", 0, 0, 0], ["La", "1a", 0, 0, 0.4417], ["La", "1b", 0.5, 0.5, 0.6808], ["Mg", "1b", 0.5, 0.5, 0.235]], "relaxed_in": "r²SCAN", "starting_structure": "a calculated one from the Alexandria database"}, "values": {"magnetic_order": "ferromagnetic", "kind_of_order_is_decided_in_this_method": false, "net_moment_μB_per_formula_unit": 0.57, "magnetisation_T": 0.043, "site_moments_μB": {"La1": 0.12, "La2": 0.32, "Mg": -0.07}, "spin_polarisation_at_fermi_level_percent": -21, "list_of_orders": [{"order": "parallel spins", "energy_meV_per_magnetic_atom": 0}, {"order": "spins opposed in all of the La2–La2 pairs at 9.94 Å", "energy_meV_per_magnetic_atom": 10.2}, {"order": "no moments", "energy_meV_per_magnetic_atom": 29}]}, "ground_state": {"method": "r²SCAN", "program": "dft", "energy_above_hull_meV_per_atom": 72}, "notes_on_the_results": {"notes": ["By their coarse meshes of k-points, the list's energies can be several meV off.", "The polarisation is averaged over about 0.1 eV, and is negative since it favours the minority spin.", "The magnetic order is undecided, since a rougher run with opposed spins, which are slight within the atomic spheres, ended near or below parallel spins and wasn't followed up. The values are for the lowest of the other states.", "No state is clearly lower than this one, of those found from eight collinear starts. The list's distances and energies, per magnetic atom, are from rougher runs with fewer k-points, on the structure relaxed from parallel spins. With the two compared states relaxed and with the full k-points, the best other state lies 7.3 meV per magnetic atom higher. One rougher run, whose opposed spins are slight within the atomic spheres, ended 0.1 meV per magnetic atom above parallel spins, and isn't counted among the other states. So parallel spins may lead by less or not at all. The atoms that count as magnetic here are half of the La."]}}